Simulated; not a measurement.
{"formula": "CuInO2", "space_group": "P6_3/mmc", "property": "point defect", "of": {"defect": "In vacancy"}, "method": {"name": "HSE06 supercell at one k-point, with the atoms held where r²SCAN left them after a search in PBEsol, and corrected for its size", "program": "VASP 6.6.1, with our DFT code for the band gap and the permittivities, and pydefect 0.10.1 for the correction", "known_error": "This sort of defect wasn't checked systematically, but donors' levels deeper than 0.1 eV were 0.3 eV from measured ones on average, and anion vacancies' 0.5 eV; it binds localised holes less deeply than our study in r²SCAN, by up to 2 eV in the widest gaps."}, "notes": ["Charges from +1 to −3 were calculated, in a supercell of 72 atoms whose images lie 9.9 Å apart. There, at one mean-value k-point, away from Γ, VASP relaxed 28 defect structures with PBEsol, and then, with r²SCAN, the best at each charge that the defect held. A relaxation stops, often at its first step in the second functional, once it is predicted to gain under 4 meV more in the first or 8 meV in the second, and that gain is counted. One that runs out of steps may have up to 50 meV left. The size correction (after Kumagai and Oba) uses a static permittivity of 6.7 to 9.0 by axis.", "At a charge of −1 or above, the vacancy's holes can bond the anions around it in many ways. So further starting structures brought those anions together, or moved one towards the empty site. The most promising new structures, if any, were also relaxed in r²SCAN, and count where it finds them clearly lower. A still lower one isn't ruled out.", "The remaining notes are on the crystal's structure and ground state.", "r²SCAN binds monovalent Cu in oxides too weakly against divalent Cu and the metal, by about 0.1 eV for each Cu atom in our test against measurement. So it makes Cu₂O unstable against CuO and Cu, though the real one is stable.", "r²SCAN puts Cu's and Ag's filled d levels too high, so such a compound's gap is typically 0.8 to 1.5 eV too narrow, and can close."], "caution": "Some of these results are doubtful; see the notes after them.", "structure": {"cell": {"a": 3.307, "c": 11.545}, "sites": [["Cu", "2c", "1/3", "2/3", 0.25], ["In", "2a", 0, 0, 0], ["O", "4f", "1/3", "2/3", 0.0916]], "relaxed_in": "r²SCAN", "starting_structure": "a calculated one from the Open Quantum Materials Database"}, "values": {"host_band_gap_eV": 1.68, "stable_charges": null, "transition_levels": [{"charges": "0/-1", "above_valence_band_eV": null, "below_conduction_band_eV": null}, {"charges": "-1/-2", "above_valence_band_eV": null, "below_conduction_band_eV": null}, {"charges": "-2/-3", "above_valence_band_eV": 1.2, "below_conduction_band_eV": 0.48}]}, "ground_state": {"method": "r²SCAN", "program": "our DFT code", "energy_above_hull_meV_per_atom": 21, "magnetic_order": "none"}, "notes_on_the_results": {"notes": ["VASP then ran HSE06 on two of the defect's structures and on the perfect cell, with the atoms held. Those are the states that were stable in r²SCAN or might become so, and the hybrid hasn't tested any other charge. The valence-band top is the perfect cell's highest level, moved by r²SCAN's step from its k-point to the true top, and the gap of 1.7 eV is HSE06's by our DFT code.", "As the Fermi level rises through the gap, the defect's charge seems to go from 0 to −1, then −2, then −3. (0/−1) isn't settled: at a charge of 0, a further hole may well be held like the one before it, but this method can't show by how much. (−1/−2) isn't settled: at a charge of −1, a further hole may well be held like the one before it, but this method can't show by how much. (−2/−3) lies 1.20 eV above the valence-band top and 0.48 eV below the conduction-band bottom. It isn't known whether the defect can turn positive.", "Counting from the valence-band top, the study from r²SCAN's energies, in the same gap, has (0/−1) not settled; (−1/−2) not settled; (−2/−3) at 1.51 eV. That study's energy at a charge of −2 isn't plain r²SCAN's, whose self-interaction tends to spread a carrier. The trapped hole's energy is taken from its orbital, as calculated in the same structure without that carrier. Not all of that study's levels are settled.", "At a charge of −3, its 6 nearest O (at first 2.18 Å away) move about 0.25 Å outwards. At a charge of −2, with one unpaired electron and 70% of the atoms' spin on one Cu and one O, its 6 nearest O (at first 2.18 Å away) move about 0.25 Å outwards.", "With self-interaction taken out, the study in r²SCAN traps a hole 1.51 eV from the valence-band top, at a charge of −2. Methods can differ by half an eV or more on such a carrier, even on one structure."]}, "run_times": {"this_property": ["Our DFT code, r²SCAN single point (8 atoms, 98 k-points): 5 s on 4 vCPUs (AMD EPYC).", "Our DFT code, HSE06 single point with band energies (8 atoms, 192 k-points, bands at 2 k-points): 37 s on 16 vCPUs (AMD EPYC).", "Our DFT code, r²SCAN single point with band energies (8 atoms, 243 k-points, bands at 4 k-points): 5 s on 4 vCPUs (AMD EPYC).", "Our DFT code, r²SCAN DFPT Γ-point phonons, permittivity and Born charges with their ground state (8 atoms, 300 k-points, further k-points of its own for the field's response): 36 s on 16 vCPUs (AMD EPYC).", "pydefect, finite-size charge corrections, 34 runs: 2 to 4 s each on 4 vCPUs, summing to 82 s.", "Its runs, timed or not, include those on the perfect crystal, and the semilocal search for the defect's structures."]}}